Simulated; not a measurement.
{"formula": "Zr2MoCu", "space_group": "Fm-3m", "property": "Bader charges", "method": {"name": "r²SCAN, with Bader's analysis of the density", "program": "our DFT code", "known_error": "In our tests on over 100 crystals, our DFT code's and VASP's mean charges of an element differed by 0.01 e in the median, and by about 0.3 e at most, in perchlorates, where our DFT code's match a calculation with all the electrons."}, "notes": ["A Bader charge is not an oxidation state: in a salt it's usually smaller, and in an alloy it also counts how the atoms share the space.", "Our own script averages the atoms' charges, and gives any maximum of the density on a bond between two like atoms of a non-metal or metalloid to those atoms.", "Electrons between the atoms, as in an electride, count as an atom's unless the density has a maximum there."], "values": {"mean_charges_e": {"Zr": 1.2, "Mo": -1.43, "Cu": -0.96}, "mean_basin_volumes_Å3": {"Zr": 15.2, "Mo": 23.9, "Cu": 17.5}}, "structure": {"cell": {"a": 6.595}, "sites": [["Zr", "8c", 0.25, 0.25, 0.25], ["Mo", "4a", 0, 0, 0], ["Cu", "4b", 0.5, 0.5, 0.5]], "relaxed_in": "r²SCAN", "starting_structure": "a calculated one from the Alexandria database"}, "ground_state": {"method": "r²SCAN", "program": "our DFT code", "energy_above_hull_meV_per_atom": 79, "magnetic_order": "none"}, "run_times": {"this_property": ["Our DFT code, r²SCAN single point with Bader charges (4 atoms, 14×14×14 k-mesh): 12 s on 4 vCPUs (Intel Xeon)."]}}